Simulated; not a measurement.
{"formula": "CaZn12", "space_group": "I4/mmm", "property": "plasma frequency and Fermi velocity", "method": {"name": "r²SCAN", "program": "The DFT code and BoltzTraP2 26.3.1", "known_error": "In our tests on 28 metals, its plasma frequencies missed the measured ones by 13% in the median and were mostly too high, most of all in the magnets Fe and FeSn, at 1.7 and 2.6 times the measured."}, "notes": ["BoltzTraP2 interpolated the bands from 5019 irreducible k-points. The sums over the Fermi surface are at 300 K, without spin–orbit coupling. The plasma frequency is Drude's, unscreened. All electrons are taken to have one mean free path λ, which isn't calculated. Correlations that make electrons heavier are left out."], "structure": {"cell": {"a": 8.84, "c": 5.106}, "sites": [["Ca", "2a", 0, 0, 0], ["Zn", "8f", 0.25, 0.25, 0.25], ["Zn", "8i", 0.355, 0, 0], ["Zn", "8j", 0.2786, 0.5, 0]], "relaxed_in": "r²SCAN", "starting_structure": "a calculated one, made by putting other elements into a structure from the Materials Project or the Crystallography Open Database and relaxing it with the learned potential PET-OMat"}, "values": {"plasma_frequency_eV": 6.11, "rms_fermi_velocity_1e5_m_per_s": 9.6, "resistivity_times_mean_free_path_1e-16_ohm_m2": 13.4, "lowest_plasma_frequency_eV": 5.35, "highest_plasma_frequency_eV": 7.4, "resistivity_times_mean_free_path_along_best_axis_1e-16_ohm_m2": 10.1, "resistivity_times_mean_free_path_along_worst_axis_1e-16_ohm_m2": 16.0}, "ground_state": {"method": "r²SCAN", "program": "dft", "energy_above_hull_meV_per_atom": 46, "magnetic_order": "none"}, "notes_on_the_results": {"notes": ["The plasma frequency is 5.35 eV in the ab plane and 7.40 along c, with a root mean square of 6.11. On their own k-mesh, these sums have 0.24 states per eV and atom at the Fermi level.", "The resistivity times λ is 16.0 × 10⁻¹⁶ Ω m² in the ab plane and 10.1 along c, with a harmonic mean of 13.4."]}, "run_times": {"this_property": ["r²SCAN single point with band energies (13 atoms, 256 k-points, bands at 46 k-points): 19 s on 4 vCPUs (AMD EPYC).", "r²SCAN single point with band energies, 12 runs (13 atoms, 256 k-points): from 10 s (bands at 120 k-points) to 49 s (bands at 1,673 k-points) on 16 vCPUs (AMD EPYC), summing to 5.9 min.", "BoltzTraP2, band interpolation and Boltzmann transport, 5 runs (13 atoms, 7 bands): from 11 s (46 irreducible k-points) to 32 s (1,765 irreducible k-points) on 4 vCPUs (AMD EPYC), summing to 94 s.", "BoltzTraP2, band interpolation and Boltzmann transport (13 atoms, 7 bands, 5,019 irreducible k-points): 2.6 min on 32 vCPUs (AMD EPYC).", "Together these used 3.1 vCPU-hours."]}}